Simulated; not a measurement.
{"formula": "CaC2O4·3H2O", "space_group": "P-1", "property": "effective masses", "method": {"name": "r²SCAN+rVV10 without spin–orbit coupling or phonons, as the bare bands' conductivity masses, averaged over each edge's carriers at 300 K", "program": "The DFT code and BoltzTraP2 26.3.1"}, "notes": ["A carrier's mass is the harmonic mean over directions.", "The distance to the next band is the least at one k-point, among the states within 0.1 eV of the edge.", "A density-of-states mass gives the effective density of states at 300 K, and can lie under the conductivity mass where a band isn't parabolic.", "Values are capped at 50 mₑ. A heavier mass is only rough, and the interpolation's noise can make it far too light.", "Coordinates of k are in the reciprocal axes of the conventional cell.", "The remaining notes are on the crystal's structure and ground state.", "The gap in r²SCAN+rVV10 is typically 20 to 30% too narrow, by our tests."], "caution": "Some of these results are doubtful; see the notes after them.", "structure": {"cell": {"a": 6.073, "b": 6.986, "c": 8.359, "alpha": 76.38, "beta": 69.31, "gamma": 69.67}, "sites": [["Ca", "2i", 0.0933, 0.2697, 0.1911], ["H", "2i", 0.1575, 0.2114, 0.836], ["H", "2i", 0.2139, 0.0013, 0.5769], ["H", "2i", 0.2671, 0.9793, 0.9137], ["H", "2i", 0.2918, 0.8481, 0.3722], ["H", "2i", 0.3766, 0.8107, 0.6694], ["H", "2i", 0.4629, 0.8664, 0.1847], ["C", "2i", 0.062, 0.398, 0.5489], ["C", "2i", 0.4193, 0.5759, 0.9446], ["O", "2i", 0.0721, 0.409, 0.6935], ["O", "2i", 0.1416, 0.2403, 0.475], ["O", "2i", 0.2207, 0.1225, 0.9312], ["O", "2i", 0.2311, 0.537, 0.9496], ["O", "2i", 0.2483, 0.8508, 0.6129], ["O", "2i", 0.2897, 0.8969, 0.2534], ["O", "2i", 0.4925, 0.7278, 0.8575]], "relaxed_in": "r²SCAN+rVV10", "starting_structure": "a measured one from the Crystallography Open Database"}, "values": {"electron_mass_mₑ": 8.0, "electron_masses_by_direction_mₑ": {"at 26° from [1−1−1]": 5.3, "at 21° from [01−1]": 7.6, "at 16° from a": 17}, "electron_mass_within_layers_mₑ": 9.7, "electron_density_of_states_mass_mₑ": 11, "effective_density_of_conduction_states_at_300_K_per_cm3": 9.4e+20, "conduction_bottom_at": "near k = (0.23, −0.37, 0.39)", "distance_to_the_next_conduction_band_eV": 0.19, "hole_mass_mₑ": 25, "hole_masses_by_direction_mₑ": {"at 13° from [01−1]": 12, "at 19° from [011]": 28, "at 16° from the normal to the bc plane": "over 50"}, "hole_mass_within_layers_mₑ": 30, "hole_density_of_states_mass_mₑ": 18, "effective_density_of_valence_states_at_300_K_per_cm3": 2e+21, "valence_top_at": "near k = (0.26, 0.09, −0.02)", "distance_to_the_next_valence_band_eV": 0.11}, "ground_state": {"method": "r²SCAN+rVV10", "program": "dft", "energy_above_hull_meV_per_atom": 28, "magnetic_order": "none"}, "notes_on_the_results": {"notes": ["Holes, whose edge lies at a point near k = (0.26, 0.09, −0.02): 12.2 mₑ at 13° from [01−1], 28.3 at 19° from [011] and 230 at 16° from the normal to the bc plane, with a harmonic mean of 24.6. Within the layers the mass runs from 15.9 mₑ along c to 230 at 17° from the normal to the bc plane, with a harmonic mean of 29.7, or 24.1 with the heavier counted as 50. Their density-of-states mass, with all bands and valleys, is 18.3 mₑ. At the edge's own wavevector, the next band lies 0.27 eV lower. Among the states within 0.1 eV of the edge, that vertical distance falls to about 0.11 eV."], "on_the_method": {"known_error": "We have no test on bands as narrow as its electrons' and holes', whose masses depend strongly on the functional, and whose real carriers often hop as small polarons."}}, "run_times": {"this_property": ["r²SCAN+rVV10 single point with band energies, 5 runs (32 atoms, 36 k-points): from 7 s (bands at 2 k-points) to 24 s (bands at 303 k-points) on 16 vCPUs (AMD EPYC), summing to 84 s.", "BoltzTraP2, band interpolation and Boltzmann transport (32 atoms, 6 bands, 369 irreducible k-points): 4 s on 4 vCPUs (Intel Xeon).", "Together these used 23 vCPU-minutes."]}}